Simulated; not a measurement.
{"formula": "HfTe2", "space_group": "P6_3mc", "property": "one free layer's structure and bands, and the energy to peel it off the crystal", "method": {"name": "r²SCAN+rVV10", "program": "dft", "known_error": "In our tests its exfoliation energies lay within the wide scatter of measurements for three crystals and 35% under the one measurement for a fourth, and of gapless layers only graphene has been compared, whose work function it put 0.3 eV too low."}, "notes": ["The layer's values leave out spin–orbit coupling.", "The shortest contact between the crystal's layers is Te–Te.", "The layer was relaxed with about 14 Å of vacuum between its images, keeping its symmetry, and wasn't tested for distortions or unstable vibrations. Its cell is converged to about 0.3% by its stress, with any steps made between relaxations in fixed cells.", "The space group and the ground state are the bulk crystal's, as are the sizes of the errors in the later notes, though their warnings about the method hold for the layer too."], "caution": "Some of these results are doubtful; see the notes after them.", "values": {"exfoliation_energy_meV_per_Å2": 18.5, "exfoliation_energy_meV_per_atom": 85, "layer_band_gap_eV": 0.0, "layer_band_overlap_eV": 0.05, "layer_work_function_eV": 4.82, "layer_magnetic_order": "none", "layer_thickness_between_outermost_nuclei_Å": 3.49, "layer_strain_when_freed_percent": 0.0, "layer_spacing_in_the_crystal_Å": 6.87, "shortest_contact_between_layers_Å": 4.09}, "structure": {"free_layer": {"layer_group_in_its_standard_setting": "p-3m1", "cell": {"a": 3.977, "b": 3.977, "gamma": 120.0}, "columns": ["element", "x", "y", "height_Å"], "atoms": [["Hf", 0.0, 0.0, 0.0], ["Te", 0.3333, 0.6667, -1.745], ["Te", 0.6667, 0.3333, 1.745]], "relaxed_in": "r²SCAN+rVV10"}, "bulk_crystal": {"cell": {"a": 3.977, "c": 13.742}, "sites": [["Hf", "2b", "1/3", "2/3", 0], ["Te", "2a", 0, 0, 0.1273], ["Te", "2b", "1/3", "2/3", 0.3734]], "relaxed_in": "r²SCAN+rVV10", "starting_structure": "a calculated one from the Open Quantum Materials Database"}}, "ground_state": {"method": "r²SCAN+rVV10", "program": "dft", "energy_above_hull_meV_per_atom": 7, "magnetic_order": "none"}, "notes_on_the_results": {"notes": ["The layer's bands overlap only slightly, and the method makes gaps too narrow, so the real layer may have one.", "The remaining notes are on the crystal's structure and ground state.", "The crystal's relaxation began in space group Cmc2_1 with 6 atoms in the primitive cell, and ended within 0.03 Å of the higher symmetry of space group P6_3mc.", "The crystal lies 7 meV per atom above another structure of this formula, one from the Materials Project in space group P-3m1.", "The ground state's bands, in r²SCAN+rVV10, touch or overlap only slightly, and that functional can close a real gap.", "Spin–orbit coupling takes the ground state's density of states at the Fermi level from 0.14 to 0.22 per eV per atom."]}, "run_times": {"this_property": ["r²SCAN+rVV10 single point, 2 runs (6 atoms, 980 k-points): 15 to 40 s each on 16 vCPUs (AMD EPYC).", "r²SCAN+rVV10 single point, 4 runs (3 atoms, 196 k-points, cell with vacuum): from 8 s to 35 s (spin-polarised) on 4 vCPUs (AMD EPYC), summing to 86 s.", "r²SCAN+rVV10 relaxation in a fixed cell, 2 runs (3 atoms, 196 k-points, cell with vacuum): 12 s (2 steps) and 14 s (4 steps) on 4 vCPUs (AMD EPYC).", "r²SCAN+rVV10 single point with band energies, 2 runs (3 atoms, 196 k-points, cell with vacuum): 11 s (bands at 20 k-points) and 17 s (bands at 115 k-points) on 4 vCPUs (AMD EPYC).", "r²SCAN+rVV10 single point with band energies (3 atoms, 196 k-points, bands at 338 k-points, cell with vacuum): 9 s on 16 vCPUs (AMD EPYC).", "Together these used 26 vCPU-minutes."]}}